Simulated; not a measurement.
{"formula": "BaCd2SbP", "space_group": "P3m1", "property": "Mössbauer parameters", "of": {"nucleus": "121Sb"}, "method": {"name": "r²SCAN+rVV10", "program": "dft", "known_error": "In our tests its isomer shifts missed 16 measured ones by 0.5 mm/s on average, and its quadrupole couplings missed 83 measured ones of various elements, three of them Sb's, by 10% in the median."}, "notes": ["The parameters are for atoms at rest. Velocities are for the γ ray of 37.13 keV. The coupling is eQVzz, for the ground level's tabulated quadrupole moment Q of −543 mb (Stone, IAEA, INDC(NDS)-0833, 2021).", "The isomer shift is against InSb, from the density at the nucleus by a straight line that is fitted to the measured shifts of 16 sites. In our tests that line put InSb itself at +0.47 mm/s, and not at zero. How well it ranks similar crystals hasn't been tested.", "Spin–orbit coupling is left out, which can move the gradients at and beside Sb. In our tests it moved some heavy elements' by next to nothing, and Bi's in Bi₂Se₃ by over half."], "caution": "The crystal's structure or ground state is in some doubt; see the notes after the results.", "structure": {"cell": {"a": 4.601, "c": 7.83}, "sites": [["Ba", "1a", 0, 0, 0], ["Cd", "1b", "1/3", "2/3", 0.3403], ["Cd", "1c", "2/3", "1/3", 0.5935], ["Sb", "1b", "1/3", "2/3", 0.7167], ["P", "1c", "2/3", "1/3", 0.2437]], "relaxed_in": "r²SCAN+rVV10", "starting_structure": "a calculated one from the Open Quantum Materials Database"}, "values": {"sites": {"Sb": {"isomer_shift_mm_per_s": 0.93, "quadrupole_coupling_mm_per_s": -0.95, "Vzz_1e21_V_per_m2": 2.17, "asymmetry": 0, "Vzz_axis": "along c (towards a neighbouring Cd)"}}}, "ground_state": {"method": "r²SCAN+rVV10", "program": "dft", "energy_above_hull_meV_per_atom": 35, "magnetic_order": "none"}, "notes_on_the_results": {"notes": ["By Löwdin's projections, Sb's valence shell holds 1.67 s and 4.42 p electrons, of which the p orbital along the axis of Vzz holds 1.47 electrons, and the two across it 1.48 each on average. These counts move charge from anions to cations, so they compare only between sites with like neighbours, and to about 0.03 electron. In our tests an imbalance of under 0.2 electron followed the gradient poorly. In a few test crystals an s electron was worth about −19 mm/s of shift, and a p electron +1.", "The remaining notes are on the crystal's structure and ground state.", "The ground state's bands, in r²SCAN+rVV10, touch or overlap only slightly, and that functional can close a real gap."]}, "run_times": {"this_property": ["r²SCAN+rVV10 single point with electric field gradients, 2 runs (5 atoms): 8 s (1,536 k-points) and 13 s (3,564 k-points) on 16 vCPUs (Intel Xeon).", "r²SCAN+rVV10 single point (5 atoms, 847 k-points): 15 s on 4 vCPUs (AMD EPYC).", "Together these used 6.6 vCPU-minutes."]}}